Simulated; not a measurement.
{"formula": "PbTe2", "space_group": "Pa-3", "property": "relaxed structure and formation energy", "method": {"name": "r²SCAN+rVV10", "program": "dft", "known_error": "On compounds with a large volume per atom in our tests, it missed measured formation enthalpies by 0.06 eV per atom and volumes by 1.7% on average. Its competing phases and elements may have used one too. Put on one zero, their energies agreed within 0.13 meV per atom in nine of ten, but about one magnetic run in fifty ended in another state."}, "notes": ["A learned potential took the relaxation's first steps, and DFT finished it. No distortion of lower symmetry was looked for, except any that an order of spins or orbitals brings, so the crystal may be unstable against one.", "The hull is built from a list of measured and predicted phases of these elements, in the same method. Most of those were relaxed by a learned potential and then loosely by DFT, which in a few left the potential's cell as it was.", "Without spin–orbit coupling, which lowers free atoms of Tl, Pb, Bi and Po, the cohesive energy is too high.", "The formation energy is relative to fcc Pb and trigonal Te.", "Without spin–orbit coupling, the gap in r²SCAN+rVV10 of a compound of Pb, Bi or Po can be far wider than the real one, as it is in PbTe and Bi₂Te₃.", "With spin–orbit coupling a gap in r²SCAN+rVV10 is usually too narrow, so it needn't be nearer the real one than the gap without."], "caution": "Some of these results are doubtful; see the notes after them.", "structure": {"cell": {"a": 7.683}, "sites": [["Pb", "4a", 0, 0, 0], ["Te", "8c", 0.3964, 0.3964, 0.3964]], "relaxed_in": "r²SCAN+rVV10", "before_relaxation": {"source": "a calculated one from the Alexandria database", "space_group": "Pa-3", "cell": {"a": 7.779}, "sites": [["Pb", "4a", 0, 0, 0], ["Te", "8c", 0.3969, 0.3969, 0.3969]]}}, "values": {"formation_energy_eV_per_atom": -0.257, "energy_above_hull_meV_per_atom": 69, "cohesive_energy_eV_per_atom": 2.96, "band_gap_eV": 0.35, "gap_is_direct": false, "least_direct_gap_eV": 0.67, "density_g_per_cm3": 6.77, "volume_Å3_per_atom": 37.8, "magnetic_order": "none", "formation_energy_with_spin_orbit_eV_per_atom": -0.205, "band_gap_with_spin_orbit_eV": 0.0, "states_at_fermi_level_with_spin_orbit_per_eV_per_atom": null, "dimensions_of_bonding": 3, "is_polar": false, "nearest_neighbours_Å": {"Te–Te": 2.76, "Pb–Te": 3.25}, "neighbours": {"Pb": "6 Te at 3.25 Å [PbTe₆ octahedron, angles 87 to 93°]", "Te": "1 Te at 2.76 Å and 3 Pb at 3.25 Å"}, "lowest_mixture_of_other_formulas": [{"formula": "PbTe", "space_group": "Fm-3m", "share_of_atoms": 0.667, "formation_energy_eV_per_atom": -0.489, "structure_is_from": "the Materials Project"}, {"formula": "Te", "share_of_atoms": 0.333}], "energy_above_that_mixture_meV_per_atom": 69}, "notes_on_the_results": {"notes": ["The values with spin–orbit coupling rest on a further run, with no atom moved. All the others leave it out. In our tests on four compounds of Pb, formation energies lay 0.12 eV per atom below measured enthalpies on average without the coupling, and 0.03 below with it. Its states at the Fermi level have no value with spin–orbit coupling, since the mesh of k-points doesn't resolve so few.", "With a gap as narrow as this crystal's, r²SCAN+rVV10 can put the wrong valley lowest, as it does in Ge.", "Through its 6 Te, Pb shares corners with 12 Pb (Pb–Te–Pb 114°).", "Another structure of this formula, one built by analogy with a form of PbSe₂, in space group I4/mcm, lies 19 meV per atom below the crystal. That structure has a formation energy of −0.276 eV per atom and 33.0 Å³ per atom, and is listed with 6 atoms in its primitive cell. On its own mesh of k-points, that structure's gap is zero in r²SCAN+rVV10.", "No moments survive from a start with parallel spins.", "The band gap is indirect, from Γ to a point near k = (0.33, 0.33, 0.33). The least direct gap lies at Γ. Here k is in the reciprocal axes of the conventional cell.", "With spin–orbit coupling it has no gap, as the valence and conduction bands touch."]}, "run_times": {"relaxation_and_ground_state": ["The learned potential PET-MAD, first guess at the structure, which DFT may not use (12 atoms): 16 s on 4 vCPUs (AMD EPYC).", "r²SCAN+rVV10 single point, 4 runs (12 atoms): from 7 s (32 k-points, light settings) to 12 s (32 k-points, spin-polarised, light settings) on 4 vCPUs (AMD EPYC), summing to 41 s.", "r²SCAN+rVV10 relaxation, 2 runs (12 atoms): 7 s (5×5×5 k-mesh, 2 steps) and 10 s (54 k-points, 6 steps) on 16 vCPUs (AMD EPYC).", "r²SCAN+rVV10 single point with band energies (12 atoms, 54 k-points, bands at 32 k-points): 11 s on 16 vCPUs (AMD EPYC).", "r²SCAN+rVV10 single point with band energies (12 atoms, 54 k-points, bands at 13 k-points): 13 s on 4 vCPUs (AMD EPYC).", "r²SCAN+rVV10+SOC single point with band energies (12 atoms, 32 k-points, bands at 10 k-points): 17 s on 16 vCPUs (AMD EPYC).", "r²SCAN+rVV10+SOC single point with density of states (12 atoms, 54 k-points, 432-point k-mesh for the density of states): 2.1 min on 16 vCPUs (AMD EPYC).", "Together these used 50 vCPU-minutes."]}}